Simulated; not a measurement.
{"formula": "TbMn2O5", "space_group": "Pbam", "property": "refractive index and optical absorption", "method": {"name": "r²SCAN+U by independent particles, moved to HSE06's gap, without excitons, local fields, phonons or spin–orbit coupling", "program": "our DFT code", "known_error": "We have no test on magnets or with 4f electrons held in the core, and in our tests on 54 other crystals with direct gaps over 1.2 eV, it missed the refractive index measured below the gap by 3% on average."}, "notes": ["The onsets share the error of HSE06's gap. In our tests on 44 magnetic insulators of 3d metals, HSE06 missed the measured gap, mostly an edge of absorption, by 0.7 eV on average, and was usually too wide.", "The remaining notes are on the crystal's structure and ground state.", "Tb is calculated as trivalent, with its 4f electrons held in the core, so their moment and levels are left out. Its PAW file is pslibrary's, regenerated with an added f projector that was set by agreement with VASP.", "Tb's filled 4f level can really lie above the anions' bands, and narrow the gap greatly.", "In our tests on oxides, the gap in r²SCAN with a U missed measured ones by 0.5 eV on average, and was about as often too wide as too narrow.", "r²SCAN+U can choose the wrong magnetic order, or give one to a crystal that really has none."], "structure": {"cell": {"a": 7.279, "b": 8.51, "c": 5.69}, "sites": [["Tb", "4g", 0.1375, 0.3285, 0], ["Mn", "4e", 0, 0, 0.255], ["Mn", "4h", 0.0872, 0.6506, 0.5], ["O", "4f", 0, 0.5, 0.2721], ["O", "4g", 0.1622, 0.0553, 0], ["O", "4h", 0.1515, 0.0668, 0.5], ["O", "8i", 0.1043, 0.7939, 0.2433]], "relaxed_in": "r²SCAN+U (U = 1.7 eV on Mn)", "starting_structure": "a calculated one from the Materials Project"}, "values": {"refractive_index_at_long_wavelengths": 2.26, "electronic_permittivity": 5.1, "refractive_index_at_589_nm": 2.36, "refractive_index_at_589_nm_by_polarisation": {"along a": 2.24, "along b": 2.39, "along c": 2.43}, "birefringence_at_long_wavelengths": 0.168, "birefringence_at_589_nm": 0.183, "abbe_number": 17, "onset_of_direct_absorption_at_1_per_μm_eV": 3.39, "onset_above_band_gap_eV": 0.3, "onset_of_direct_absorption_at_10_per_μm_eV": 3.69, "direct_absorption_at_589_nm_per_μm": 0, "efficiency_of_an_ideal_solar_cell_0.5_μm_thick_by_direct_absorption_percent": 2.1}, "ground_state": {"method": "r²SCAN+U", "program": "our DFT code", "energy_above_hull_meV_per_atom": 0, "magnetic_order_without_4f_moments": "antiferromagnetic"}, "notes_on_the_results": {"notes": ["Every transition is moved up by 1.32 eV, which makes the least direct gap 3.12 eV, as in HSE06. The band gap in HSE06 is 3.08 eV, and without phonons nothing is absorbed between the two.", "The transition across r²SCAN+U's least direct gap is forbidden or nearly so: its Kane energy 2|p|²/m is under 0.01 eV. The first transition at that point whose mean Kane energy is 1 eV or more lies 1.64 eV higher.", "Some polarisation reaches 1 per μm at 3.27 eV, and at 3.52 eV all of them do, a spread of 0.25 eV. By axis, it is first reached at 3.44 eV along a, 3.52 eV along b and 3.27 eV along c.", "Up to 10 eV, the mean ε₂, smoothed, has a peak of 6.5 at 6.2 eV.", "Sunlight (AM1.5G) offers 1.4 mA/cm² above the band gap of 3.08 eV, of which a film 500 nm thick on a mirror, with no reflection at its front, absorbs 0.8. With only the radiative loss of a perfect absorber with that gap, a film's efficiency would be 2.1%.", "In a magnet one shift for all transitions is crude, and those within an ion's own shell, which colour many such crystals, are missing. Its magnetic order, with its orbitals, has less symmetry than the given structure, and so adds to any difference between polarisations. Domains, or warmth, would average that part out. The 4f electrons of Tb are held in the core, so every transition from or to them is missing, and the real crystal can absorb light below these onsets."]}, "run_times": {"this_property": ["Our DFT code, HSE06 single point with band energies (64 atoms, 8 k-points, bands at 7 k-points, spin-polarised): 19 min on 32 vCPUs (AMD EPYC).", "Our DFT code, r²SCAN+U single point with independent-particle optics (64 atoms, 64 k-points, 284 empty bands, spin-polarised): 75 min on 32 vCPUs (AMD EPYC).", "Our DFT code, r²SCAN+U single point with independent-particle optics (64 atoms, 64 k-points, 1 k-point for the optics, 205 empty bands, spin-polarised): 9.6 min on 16 vCPUs (AMD EPYC).", "Together these used 53 vCPU-hours."]}}